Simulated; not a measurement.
{"property": "XPS core-level shifts at a defect", "host": "cubic BN", "formula": "BN", "space_group": "F-43m", "defect": "Be on a site of B", "symbol": "Be_B(-1)", "charge": -1, "series": ["Core-level shifts of the host's atoms around a guest on a site of B in cubic BN"], "method": "Every value is calculated by DFT, and not measured, in the plane-wave PAW program VASP 6.6.1. The cell has 216 sites, on a lattice from r²SCAN in our DFT code, with one mean-value k-point, a cutoff of 410 eV and the PAW files B_GW, Be_GW and N. The start is the lowest state of this charge in an earlier search of many sites, shapes and spins, in r²SCAN and HSE06. Its relaxation is in the meta-GGA r²SCAN, as a closed shell. That state's bonds, charges and core levels are used to choose at most three atoms, within 5.5 Å of the defect. On that structure, r²SCAN, the screened hybrid HSE06 and the GGA PBEsol give each one's binding energy as the difference of two total energies (ΔSCF), without and with a whole core hole. Its electron leaves the cell, the valence electrons relax, and the atoms and the other core electrons are held. The hole has no spin, and there is no spin–orbit coupling. Such an energy holds a constant of the PAW file, so only its shift is given, from a reference in the same supercell. Our own code aligns each cell with the perfect one by its far atoms' core levels, and takes out the potential of a charged defect's images, as Kumagai and Oba's point charges (Phys. Rev. B 89, 195205) in the crystal's calculated static permittivity. Bader charges are from critic2, with the smooth valence density summed in the whole density's basins, so they can differ from all-electron ones. The warm-ups start from neutral atoms' density, which in a charged cell draws a harmless warning from VASP's mixer (BRMIX).", "definitions": "A positive shift is to a higher binding energy. It's that between two peaks of one sample, with one Fermi level, in the limit of few defects. A defect that moves the Fermi level also moves all the peaks together, which isn't counted. A charged defect's own potential is counted, with no screening by free carriers or by a nearby defect of the other sign. The initial-state part is from the Kohn–Sham core level in the ground state, and the screening part is the rest, which is negative where the electrons screen the hole better than at the reference. The final state is the one that an SCF with a closed shell reached, and there are no satellites, widths or intensities. Few atoms lie beside a dilute defect, so a shift doesn't show that its peak could be seen. A small v is a vacancy.", "lab_check": "This method missed its lab check, whose mark was a mean miss of 25%. On 36 shifts of a host's atom with one or two known bonds changed, r²SCAN's mean miss was 0.63 eV, or 56% of the measured shifts' mean size (59% in HSE06 and 52% in PBEsol). Of the 34 that were measured at 0.3 eV or more, it gave 33 the right sign and 1 almost no shift, but it gave the smaller shift of Si–H in silicon the wrong sign. All are lines of O, C, Si, Ge or As, so no metal's line was checked, and none was measured at a lone defect in a bulk crystal. They are of the same bond at a surface, at an interface or in a film, where its strain, screening and charge differ. Our shift was too large in 13 of the 14 where our defect was charged (mostly O–H), and too small in 15 of the 22 where it was neutral. On 6 shifts between two forms of a guest, mostly in heavily doped or implanted samples, r²SCAN's mean miss was 2.55 eV (89%), with every sign right. Most of that miss is from two shifts in SiO₂ between forms of opposite charge, which it made about 2.5 times too large.", "known_error": "In our tests in r²SCAN, a cell about twice as large moved 35 shifts at 16 charged defects by a mean 0.02 eV (1.5% of their mean size) and at most 0.08, and 12 shifts at 6 neutral ones by a mean 0.04 eV (6%) and at most 0.15, at a deep defect in silicon. A cutoff of 600 eV with harder PAW files for the light elements moved 20 shifts by a mean 0.01 eV (0.7%). Like atoms' core levels in the perfect cells differ by up to 0.04 eV, and mostly by under 0.01, so a shift of under 0.1 eV means little. Searching 61 defects again, with three times the random moves, found a lower state at 7 of their 183 stable charges (4%).", "notes": ["Be's own line isn't given, as this defect is the reference for Be's other forms in this crystal.", "In our test on one pair of gas molecules, the frozen core of this PAW file for B made the B 1s shift 7% larger than all-electron ΔSCF's in PySCF."], "lines": [{"line": "N 1s", "atom": "N3", "which": "the N whose bonds the defect changes most, or one of several such, which is on or near a site of its own, 1.6 Å from the nearest part of the defect", "neighbours_in_r²SCAN": "3 B at 1.52 Å and 1 Be at 1.65 Å", "Bader_charge_in_r²SCAN_e": -2.25, "against": "the line of N in the perfect crystal", "shift_eV": {"r²SCAN": -1.64, "HSE06": -1.68, "PBEsol": -1.63}, "agreement_between_methods": "The three methods agree on the sign. They span 0.05 eV, or 3% of their mean size.", "parts_in_r²SCAN_eV": {"initial_state": -1.8, "screening": 0.16}, "alignment_and_images_included_in_r²SCAN_eV": -0.52, "reference_sites_in_r²SCAN": [{"neighbours": "4 B at 1.56 Å", "Bader_charge_e": -2.19}]}, {"line": "B 1s", "atom": "B13", "which": "of the B at and around the defect, the one with the largest initial-state shift, which is on or near a site of its own, 2.5 Å from the nearest part of the defect", "neighbours_in_r²SCAN": "4 N at 1.52 to 1.58 Å", "Bader_charge_in_r²SCAN_e": 2.2, "against": "the line of B in the perfect crystal", "shift_eV": {"r²SCAN": -0.78, "HSE06": -0.78, "PBEsol": -0.77}, "agreement_between_methods": "The three methods agree on the sign. They span 0.01 eV, or 1% of their mean size.", "parts_in_r²SCAN_eV": {"initial_state": -0.79, "screening": 0.01}, "alignment_and_images_included_in_r²SCAN_eV": -0.51, "reference_sites_in_r²SCAN": [{"neighbours": "4 N at 1.56 Å", "Bader_charge_e": 2.19}]}], "structure_in_r²SCAN": {"shape": "One Be lies on a 4-fold site of B, with 4 N at 1.65 Å.", "largest_force_eV_per_Å": 0.01, "triplet_above_the_closed_shell_at_this_structure_and_k_point_eV": 5.55, "nearest_and_most_shifted_atoms": {"columns": "atom, x, y and z (Å from the defect's middle), Bader charge (e), and initial-state shift (eV; B 1s and N 1s) from its own site in the perfect crystal, or for one of the defect's own atoms from its reference", "rows": ["Be1 0.000 0.000 0.000 +1.66 –", "N2 0.952 0.952 0.953 -2.25 -1.80", "N3 -0.952 0.952 -0.952 -2.25 -1.80", "N4 0.952 -0.952 -0.952 -2.25 -1.80", "N5 -0.953 -0.952 0.953 -2.25 -1.80", "B6 1.802 1.802 0.020 +2.20 -0.79", "B7 -0.019 1.802 -1.802 +2.20 -0.79", "B8 1.802 -0.019 -1.802 +2.20 -0.79", "B9 1.802 -1.802 -0.019 +2.20 -0.79", "B10 0.019 -1.802 -1.802 +2.20 -0.79", "B11 -1.802 0.019 -1.802 +2.20 -0.79", "B12 -0.019 -1.802 1.802 +2.20 -0.79", "B13 1.802 0.019 1.803 +2.20 -0.79", "B14 -1.802 1.802 -0.019 +2.20 -0.79", "B15 0.019 1.802 1.803 +2.20 -0.79", "B16 -1.802 -0.019 1.802 +2.20 -0.79"]}, "primitive_cell_Å": ["1.8049 -1.8049 0.0000", "-1.8049 0.0000 -1.8049", "1.8049 1.8049 0.0000"], "supercell_matrix": [[-3, 0, 3], [-3, 0, -3], [-3, -6, -3]], "nearest_image_Å": 10.8}, "run_times": ["r²SCAN relaxation in VASP, with core levels and a triplet's single point (216 atoms): 254 s on 16 vCPUs (AMD EPYC).", "r²SCAN relaxation of the perfect cell in VASP, with core levels (216 atoms): 154 s on 16 vCPUs (AMD EPYC).", "r²SCAN single point in VASP, and its Bader charges in critic2, 2 runs (216 atoms): 150 to 168 s each on 16 vCPUs (AMD EPYC).", "r²SCAN single points without a core hole and with each, in VASP, from a semilocal warm-up, 3 runs (216 atoms): 161 to 492 s each on 16 vCPUs (AMD EPYC).", "HSE06 single point without a core hole, in VASP, from a semilocal warm-up, 2 runs (216 atoms): 357 to 555 s each on 16 vCPUs (Intel Xeon).", "HSE06 single point with a core hole, in VASP, from a semilocal warm-up, 4 runs (216 atoms): 319 to 658 s each on 16 vCPUs (AMD EPYC, Intel Xeon).", "PBEsol single points without a core hole and with each, in VASP, from a semilocal warm-up, 3 runs (216 atoms): 101 to 208 s each on 16 vCPUs (AMD EPYC).", "PBEsol single point without a core hole, in VASP, from a semilocal warm-up (216 atoms): 150 s on 16 vCPUs (AMD EPYC)."]}